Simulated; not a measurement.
{"formula": "Ba2CuO2F", "space_group": "R-3m", "property": "infrared spectrum", "method": {"name": "r²SCAN, from the harmonic vibrations at Γ and the Born charges", "program": "dft", "known_error": "In our tests of r²SCAN on 200 measured infrared and Raman lines of 41 crystals, half of the frequencies were within 1.6% and nine in ten within 7%, soft ones worst, but no intensity was compared with a measurement."}, "notes": ["By symmetry, the optical modes are 2A1g + 2Eg, seen in Raman spectra alone; and 3A2u + 3Eu, seen in infrared spectra alone.", "Only a few kinds of bond are examined in naming a mode's motion, so it may also stretch others.", "The lines are at their harmonic, transverse frequencies. Stability away from Γ wasn't calculated. Intensities are areas, averaged over directions and for a mole of the formula as it's written. A relative one has the largest as 100, and is null where symmetry forbids the line. Brackets give the direction of the field that is absorbed. Only the main shares of the kinetic energy are given.", "The remaining notes are on the crystal's structure and ground state.", "r²SCAN binds monovalent Cu in oxides too weakly against divalent Cu and the metal, by about 0.1 eV for each Cu atom in our test against measurement. So it makes Cu₂O unstable against CuO and Cu, though the real one is stable.", "r²SCAN puts Cu's and Ag's filled d levels too high, so such a compound's gap is typically 0.8 to 1.5 eV too narrow, and can close."], "structure": {"cell": {"a": 4.224, "c": 25.057}, "sites": [["Ba", "6c", 0, 0, 0.2329], ["Cu", "3a", 0, 0, 0], ["O", "6c", 0, 0, 0.0714], ["F", "3b", 0, 0, 0.5]], "relaxed_in": "r²SCAN", "starting_structure": "a calculated one, made by putting other elements into a structure from the Materials Project or the Crystallography Open Database and relaxing it with the learned potential PET-OMat"}, "values": {"infrared_active_lines": 6, "strongest_line_cm-1": 309, "its_intensity_km_per_mol": 847, "total_intensity_km_per_mol": 2060, "highest_polar_longitudinal_frequency_cm-1": 683, "lines": [{"frequency_cm-1": 49, "symmetry": "Eg", "relative_intensity": null, "raman_active": true, "kinetic_energy": "Ba 91%"}, {"frequency_cm-1": 111, "symmetry": "A1g", "relative_intensity": null, "raman_active": true, "kinetic_energy": "Ba 100%"}, {"frequency_cm-1": 119, "symmetry": "Eu (⊥ c)", "relative_intensity": 47, "raman_active": false, "kinetic_energy": "Cu 50%, Ba 25%, F 24%"}, {"frequency_cm-1": 127, "symmetry": "A2u (∥ c)", "relative_intensity": 28, "raman_active": false, "kinetic_energy": "Cu 39%, Ba 29%, O 21%", "motion": "shifts CuO₂ groups"}, {"frequency_cm-1": 131, "symmetry": "Eu (⊥ c)", "relative_intensity": 11, "raman_active": false, "kinetic_energy": "F 69%, Cu 30%"}, {"frequency_cm-1": 205, "symmetry": "A2u (∥ c)", "relative_intensity": 10, "raman_active": false, "kinetic_energy": "F 84%"}, {"frequency_cm-1": 270, "symmetry": "Eg", "relative_intensity": null, "raman_active": true, "kinetic_energy": "O 91%", "motion": "turns CuO₂ groups"}, {"frequency_cm-1": 309, "symmetry": "Eu (⊥ c)", "relative_intensity": 100, "raman_active": false, "kinetic_energy": "O 91%", "motion": "bends CuO₂ groups"}, {"frequency_cm-1": 612, "symmetry": "A1g", "relative_intensity": null, "raman_active": true, "kinetic_energy": "O 100%", "motion": "stretches Cu–O symmetrically"}, {"frequency_cm-1": 641, "symmetry": "A2u (∥ c)", "relative_intensity": 48, "raman_active": false, "kinetic_energy": "O 68%, Cu 31%", "motion": "stretches Cu–O antisymmetrically"}]}, "ground_state": {"method": "r²SCAN", "program": "dft", "energy_above_hull_meV_per_atom": 23, "magnetic_order": "none"}, "notes_on_the_results": {"notes": ["The Born charges, as means over directions and each element's atoms, are 2.69 for Ba, −0.01 for Cu, −1.93 for O and −1.50 for F. A line's dipole needn't follow from the mean Born charges, since their principal values run from −0.66 to 1.28 for Cu."]}, "run_times": {"this_property": ["r²SCAN DFPT Γ-point phonons, permittivity and Born charges with their ground state (6 atoms, 196 k-points, further k-points of its own for the field's response): 26 s on 16 vCPUs (Intel Xeon)."]}}